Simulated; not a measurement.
{"formula": "MnCl2", "space_group": "P-3m1", "property": "effective masses", "method": {"name": "r²SCAN+U+rVV10 without spin–orbit coupling or phonons, as the bare bands' conductivity masses, averaged over each edge's carriers at 300 K", "program": "The DFT code and BoltzTraP2 26.3.1", "known_error": "We have no test on magnets, whose masses depend strongly on the functional and the U."}, "notes": ["A carrier's mass is the harmonic mean over directions.", "The distance to the next band is the least at one k-point, among the states within 0.1 eV of the edge.", "The moments are held in their order, which a real crystal may have lost at 300 K. Another order, even of nearly the same energy, can halve or double a heavy mass.", "Values are capped at 50 mₑ. A heavier mass is only rough, and the interpolation's noise can make it far too light.", "These masses can depend strongly on the U, and with the same U two codes differed by a quarter in one of our tests. Real carriers in such a crystal may hop as small polarons, which are left out.", "The remaining notes are on the crystal's structure and ground state.", "In our tests on five chlorides and bromides, the gap in r²SCAN with a U was up to 1.5 eV too narrow.", "r²SCAN+U+rVV10 can choose the wrong magnetic order, or give one to a crystal that really has none."], "structure": {"cell": {"a": 3.69, "c": 5.805}, "sites": [["Mn", "1a", 0, 0, 0], ["Cl", "2d", "1/3", "2/3", 0.2397]], "relaxed_in": "r²SCAN+U+rVV10 (U = 1.7 eV on Mn)", "starting_structure": "a calculated one from the Alexandria database"}, "values": {"electron_mass_mₑ": 1.8, "electron_masses_by_direction_mₑ": {"in the ab plane": 1.2, "along c": "over 50"}, "electron_density_of_states_mass_mₑ": 6.5, "effective_density_of_conduction_states_at_300_K_per_cm3": 4.2e+20, "distance_to_the_next_conduction_band_of_its_spin_eV": 0.9, "hole_mass_mₑ": 2.9, "hole_masses_by_direction_mₑ": {"in the ab plane": 1.9, "along c": "over 50"}, "hole_density_of_states_mass_mₑ": 5.9, "effective_density_of_valence_states_at_300_K_per_cm3": 3.6e+20, "distance_to_the_next_valence_band_of_its_spin_eV": 0.0}, "ground_state": {"method": "r²SCAN+U+rVV10", "program": "dft", "energy_above_hull_meV_per_atom": 0, "magnetic_order": "antiferromagnetic"}, "notes_on_the_results": {"notes": ["Electrons: 1.21 mₑ in the ab plane and 4300 along c, with a harmonic mean of 1.81. Their density-of-states mass, with all bands and valleys, is 6.51 mₑ. At the edge's own wavevector, the next band of its spin lies 1.08 eV higher. Among the states within 0.1 eV of the edge, that vertical distance falls to about 0.90 eV.", "Holes: 1.95 mₑ in the ab plane and 2300 along c, with a harmonic mean of 2.93. Their density-of-states mass, with all bands and valleys, is 5.93 mₑ. Two bands of one spin meet at the edge, to within 5 meV.", "The magnetic cell is twice as large as the crystal's primitive cell. That folds the bands, so the next band can be the same one, brought from another wavevector."]}, "run_times": {"this_property": ["r²SCAN+U+rVV10 single point with band energies, 5 runs (6 atoms, 400 k-points, spin-polarised): from 5 s (bands at 58 k-points) to 29 s (bands at 320 k-points) on 16 vCPUs (Intel Xeon), summing to 73 s.", "r²SCAN+U+rVV10 single point with band energies (6 atoms, 400 k-points, bands at 2 k-points, spin-polarised): 8 s on 4 vCPUs (Intel Xeon).", "BoltzTraP2, band interpolation and Boltzmann transport (6 atoms, 8 bands, 453 irreducible k-points): 12 s on 4 vCPUs (AMD EPYC).", "Together these used 21 vCPU-minutes."]}}